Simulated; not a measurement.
{"formula": "VCo3", "space_group": "P6_3/mmc", "property": "relaxed structure and ground state", "method": {"name": "PBE", "program": "dft", "in_general": "The crystal is relaxed with density functional theory in a plane-wave PAW code, using PBE, a GGA functional, with spin. DFT starts from a learned potential's guess (PET-MAD or PET-OMat) where that lies near the starting structure, and from the starting structure too where the guess goes far. A few collinear magnetic orders are tried wherever a moment survives, and the relaxation keeps the starting symmetry unless such an order lowers it. All this is at 0 K, for perfectly ordered crystals, without zero-point energy, spin–orbit coupling, a Hubbard U or long-range dispersion forces."}, "structure": {"cell": {"a": 4.975, "c": 12.127}, "sites": [["V", "2b", 0, 0, 0.25], ["V", "4f", "1/3", "2/3", 0.089], ["Co", "6h", 0.5045, 0.009, 0.25], ["Co", "12k", 0.1661, 0.3322, 0.5826]], "relaxed_in": "PBE", "starting_structure": "a calculated one from the Materials Project", "before_relaxation": {"space_group": "P6_3/mmc", "cell": {"a": 4.924, "c": 12.012}, "sites": [["V", "2b", 0, 0, 0.25], ["V", "4f", "1/3", "2/3", 0.089], ["Co", "6h", 0.5047, 0.0094, 0.25], ["Co", "12k", 0.1662, 0.3324, 0.5825]]}}, "values": {"volume_Å3_per_atom": 10.83, "density_g_per_cm3": 8.73, "formation_energy_eV_per_atom": -0.181, "band_gap_eV": 0.0, "magnetic_order": "none"}, "notes_on_the_results": {"notes": ["Relaxed VCo₃: space group P6_3/mmc, 24 atoms in the primitive cell, 10.83 Å³ per atom, 8.73 g/cm³", "Neighbours: V1 has 12 Co (6 at 2.48 and 6 at 2.49 Å) [anticuboctahedron]. V2 has 12 Co (3 at 2.45, 6 at 2.49 and 3 at 2.53 Å) [cuboctahedron]. Co1 has 8 Co (2 at 2.42, 4 at 2.48 and 2 at 2.55 Å) and 4 V (2 at 2.45 and 2 at 2.49 Å) [anticuboctahedron]. Co2 has 8 Co (2 at 2.46, 4 at 2.48 and 2 at 2.50 Å) and 4 V (1 at 2.48, 2 at 2.49 and 1 at 2.53 Å) [cuboctahedron]. The shortest V–V distance is 3.47 Å.", "Formation energy: −0.181 eV per atom, from bcc V (space group Im-3m) and ferromagnetic hcp Co (space group P6_3/mmc).", "Magnetism: no moments. No lower state came from starting with parallel or opposed spins.", "Band gap (PBE): none, so it is a metal. The density of states at the Fermi level, averaged over about 0.1 eV, is 0.72 per eV per atom."]}, "run_times": {"this_calculation": ["PBE single point, 11 runs (24 atoms): from 9 s (147 k-points, light settings) to 52 s (147 k-points, spin-polarised, light settings) on 4 vCPUs (AMD EPYC), summing to 4.8 min.", "PBE single point, 4 runs (spin-polarised, light settings): from 14 s (24 atoms, 147 k-points) to 2.4 min (48 atoms, 72 k-points) on 16 vCPUs (AMD EPYC), summing to 4.3 min.", "PBE relaxation (24 atoms, 192 k-points, 5 steps): 13 s on 16 vCPUs (AMD EPYC).", "PBE single point with band energies (24 atoms, 256 k-points, bands at 104 k-points): 32 s on 16 vCPUs (Intel Xeon).", "Together these used 1.7 vCPU-hours."]}}